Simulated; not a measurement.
{"series": "The ions of AsH₃₋ₙEtₙ, in the gas", "what_changes": "the number of H ligands that Et replaces, n", "about": "These values are gathered from the members' own records, and the series may have further members that aren't given here. A pair of members is compared in the methods that have both. The methods disagree on it if two put it in opposite orders, each by more than any stated margin, and it's otherwise too close to tell if one is within that margin. Signs are counted likewise. A percentage is null where the mean size is within the margin. Agreement between methods doesn't show that they're right.", "quantities": [{"quantity": "the vertical ionisation energy, in eV", "methods_and_checks": ["Single points in PySCF, in a triple-zeta basis with diffuse functions (quadruple zeta for CCSD(T)), on ωB97X-D3(BJ) structures, with a shared spin–orbit shift and, unless the value is vertical, zero-point energy. A member may never have been made. The check that follows covers only the members that are marked as within it. On 58 measured vertical ionisation energies of main-group molecules (all closed-shell, and mostly halides, hydrides and organics), ωB97M-V is off by a mean of 0.14 eV (1.3%), which passes the limit of 3% that was set beforehand, as do its trends."], "members": [{"member": "AsH3", "note": "It's within the check.", "ωB97M-V": 10.41, "PBE0-D3(BJ)": 10.4, "r²SCAN-D4": 10.43, "B2GP-PLYP-D3(BJ)": 10.38, "CCSD(T)": 10.41}, {"member": "AsH2Et", "note": "It's within the check.", "ωB97M-V": 9.38, "PBE0-D3(BJ)": 9.3, "r²SCAN-D4": 9.27, "B2GP-PLYP-D3(BJ)": 9.35, "CCSD(T)": 9.44}, {"member": "AsEt3", "note": "It's within the check.", "ωB97M-V": 8.29, "PBE0-D3(BJ)": 8.18, "r²SCAN-D4": 8.17, "B2GP-PLYP-D3(BJ)": 8.28, "CCSD(T)": 8.37}], "agreement": {"margin": 0.05, "all methods": {"on_each_member's_sign": {"agree": 3, "disagree": 0}, "on_each_pair's_order": {"agree": 3, "disagree": 0}}, "PBE0-D3(BJ) against ωB97M-V": {"on_each_member's_sign": {"agree": 3, "disagree": 0}, "on_each_pair's_order": {"agree": 3, "disagree": 0}, "mean_difference": -0.0667, "mean_absolute_difference_as_percent_of_the_mean_size": 0.7, "mean_absolute_difference_in_changes_between_members_as_percent_of_their_mean_size": 4.7}, "r²SCAN-D4 against ωB97M-V": {"on_each_member's_sign": {"agree": 3, "disagree": 0}, "on_each_pair's_order": {"agree": 3, "disagree": 0}, "mean_difference": -0.07, "mean_absolute_difference_as_percent_of_the_mean_size": 0.9, "mean_absolute_difference_in_changes_between_members_as_percent_of_their_mean_size": 6.6}, "B2GP-PLYP-D3(BJ) against ωB97M-V": {"on_each_member's_sign": {"agree": 3, "disagree": 0}, "on_each_pair's_order": {"agree": 3, "disagree": 0}, "mean_difference": -0.0233, "mean_absolute_difference_as_percent_of_the_mean_size": 0.2, "mean_absolute_difference_in_changes_between_members_as_percent_of_their_mean_size": 0.9}, "CCSD(T) against ωB97M-V": {"on_each_member's_sign": {"agree": 3, "disagree": 0}, "on_each_pair's_order": {"agree": 3, "disagree": 0}, "mean_difference": 0.0467, "mean_absolute_difference_as_percent_of_the_mean_size": 0.5, "mean_absolute_difference_in_changes_between_members_as_percent_of_their_mean_size": 3.8}}}, {"quantity": "the adiabatic ionisation energy, in eV", "methods_and_checks": ["Single points in PySCF, in a triple-zeta basis with diffuse functions (quadruple zeta for CCSD(T)), on ωB97X-D3(BJ) structures, with a shared spin–orbit shift and, unless the value is vertical, zero-point energy. A member may never have been made. Each ion has the lowest form that any start reached. Other isomers weren't searched for, and may lie lower. The check that follows covers only the members that are marked as within it. On 34 measured adiabatic ionisation energies of main-group molecules (mostly small hydrides, halides and alkyls, and none of Ga, In, Sn or Zn), ωB97M-V is off by a mean of 0.16 eV (1.6%), which passes the limit of 3% that was set beforehand, as do its trends."], "members": [{"member": "AsH3", "note": "It's within the check.", "ωB97M-V": 9.71, "PBE0-D3(BJ)": 9.7, "r²SCAN-D4": 9.72, "B2GP-PLYP-D3(BJ)": 9.65, "CCSD(T)": 9.7}, {"member": "AsH2Et", "note": "It's within the check.", "ωB97M-V": 8.79, "PBE0-D3(BJ)": 8.71, "r²SCAN-D4": 8.72, "B2GP-PLYP-D3(BJ)": 8.74, "CCSD(T)": 8.83}, {"member": "AsEt3", "note": "It's within the check.", "ωB97M-V": 7.65, "PBE0-D3(BJ)": 7.51, "r²SCAN-D4": 7.52, "B2GP-PLYP-D3(BJ)": 7.6, "CCSD(T)": 7.71}], "agreement": {"margin": 0.05, "all methods": {"on_each_member's_sign": {"agree": 3, "disagree": 0}, "on_each_pair's_order": {"agree": 3, "disagree": 0}}, "PBE0-D3(BJ) against ωB97M-V": {"on_each_member's_sign": {"agree": 3, "disagree": 0}, "on_each_pair's_order": {"agree": 3, "disagree": 0}, "mean_difference": -0.0767, "mean_absolute_difference_as_percent_of_the_mean_size": 0.9, "mean_absolute_difference_in_changes_between_members_as_percent_of_their_mean_size": 6.3}, "r²SCAN-D4 against ωB97M-V": {"on_each_member's_sign": {"agree": 3, "disagree": 0}, "on_each_pair's_order": {"agree": 3, "disagree": 0}, "mean_difference": -0.0633, "mean_absolute_difference_as_percent_of_the_mean_size": 0.8, "mean_absolute_difference_in_changes_between_members_as_percent_of_their_mean_size": 6.8}, "B2GP-PLYP-D3(BJ) against ωB97M-V": {"on_each_member's_sign": {"agree": 3, "disagree": 0}, "on_each_pair's_order": {"agree": 3, "disagree": 0}, "mean_difference": -0.0533, "mean_absolute_difference_as_percent_of_the_mean_size": 0.6, "mean_absolute_difference_in_changes_between_members_as_percent_of_their_mean_size": 0.5}, "CCSD(T) against ωB97M-V": {"on_each_member's_sign": {"agree": 3, "disagree": 0}, "on_each_pair's_order": {"agree": 3, "disagree": 0}, "mean_difference": 0.03, "mean_absolute_difference_as_percent_of_the_mean_size": 0.4, "mean_absolute_difference_in_changes_between_members_as_percent_of_their_mean_size": 3.4}}}, {"quantity": "the peak of the total cross section for ionisation by electrons, in Å²", "methods_and_checks": ["The binary-encounter-Bethe (BEB) model, on PySCF's Hartree–Fock orbitals with its threshold moved to DFT's ionisation energy, or on G₀W₀'s levels from ωB97X-D3(BJ). Both have core potentials beyond Ne. On 13 measured peak cross sections of main-group molecules (etchants, CO2 and halides of Si, Ga, Ge and Sn), BEB on Hartree–Fock's levels is off by a mean of 1.54 Å² (20.6%), and it misses the limits that were set beforehand (20% in values, 50% in their differences, and 85% of those with the right sign). On those 13, BEB on G₀W₀'s levels is off by 22.7%, and misses the limits too. On 7 more (alcohols, oxides of nitrogen and C2H2), which are too few to judge, the two are off by 12.5% and 20.6%, or 16.1% and 19.5% with a rough value for SiMe4."], "members": [{"member": "AsH3", "BEB on Hartree–Fock's levels": 5.26, "BEB on G₀W₀'s levels": 5.48}, {"member": "AsH2Et", "BEB on Hartree–Fock's levels": 10.3, "BEB on G₀W₀'s levels": 11.1}, {"member": "AsEt3", "BEB on Hartree–Fock's levels": 20.7, "BEB on G₀W₀'s levels": 23.0}], "agreement": {"BEB on G₀W₀'s levels against BEB on Hartree–Fock's levels": {"on_each_member's_sign": {"agree": 3, "disagree": 0}, "on_each_pair's_order": {"agree": 3, "disagree": 0}, "mean_difference": 1.11, "mean_absolute_difference_as_percent_of_the_mean_size": 9.2, "mean_absolute_difference_in_changes_between_members_as_percent_of_their_mean_size": 13.5}}}, {"quantity": "the mean static electronic polarisability, in Å³", "methods_and_checks": ["ωB97M-V without its VV10 term, in PySCF, with all electrons in x2c-TZVPPall and diffuse functions. The polarisability is the electronic part alone, from the dipole in small static fields. The check that follows covers only the members that are marked as within it. On 16 measured polarisabilities (of hydrides, halides, three metallocenes and OsO4), ωB97M-V is off by a mean of 0.31 Å³ (3.6%), which passes the limit of 6% that was set beforehand, as do its trends."], "members": [{"member": "AsH3", "ωB97M-V": 5.28}, {"member": "AsH2Et", "ωB97M-V": 8.93}, {"member": "AsEt3", "ωB97M-V": 16.5}]}]}